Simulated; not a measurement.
{"formula": "MnGa2O4", "space_group": "Fd-3m", "property": "altermagnetism and spin splitting", "method": {"name": "r²SCAN+U (U = 1.7 eV on Mn)", "program": "dft", "known_error": "Its classing of a given order agreed with a second analysis for all 137 antiferromagnets in our tests, so it is as sure as the calculated order and structure."}, "notes": ["The remaining notes are on the crystal's structure and ground state.", "In our tests on oxides of divalent Mn or Ni, the gap in r²SCAN with a U was mostly too narrow, by up to 1.8 eV.", "r²SCAN+U can choose the wrong magnetic order, or give one to a crystal that really has none."], "structure": {"origin_choice": 2, "cell": {"a": 8.454}, "sites": [["Mn", "8a", 0.125, 0.125, 0.125], ["Ga", "16d", 0.5, 0.5, 0.5], ["O", "32e", 0.2642, 0.2642, 0.2642]], "relaxed_in": "r²SCAN+U (U = 1.7 eV on Mn)", "starting_structure": "a calculated one from the Open Quantum Materials Database"}, "values": {"is_altermagnet": false, "largest_spin_moment_within_a_sphere_μB": 4.05}, "measured": ["Measured: ordered moment 3.6 μB (cubic, for Mn, 4.2 K).", "Measured: ordered moment 3.6 μB (spinel, for Mn, Mn2+ on tetrahedral A sites, neutron diffraction)."], "ground_state": {"method": "r²SCAN+U", "program": "dft", "energy_above_hull_meV_per_atom": 0, "magnetic_order": "antiferromagnetic"}, "notes_on_the_results": {"notes": ["In the calculated order, spins are opposed in all of the Mn–Mn pairs at 3.66 Å. The real crystal's pattern can be another.", "It isn't an altermagnet, since an inversion takes one spin's atoms to the other's, which makes the two spins' bands the same at every k-point. None of the orders that were searched is one."]}}